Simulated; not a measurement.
{"material": "amorphous SiZrO₄ on 4H-SiC", "family": "amorphous insulators on GaN and silicon carbide", "design": {"channel": "4H-SiC", "host": "Zr", "guest": "Si", "share": 0.5, "nitrogen": 0}, "what": "one periodic stack of amorphous SiZrO₄ and 4H-SiC(0001), with two interfaces", "formula": "Zr17C120H24O80Si137", "method": "Quenched from the melt with the learned potential PET-MAD, and partly relaxed in r²SCAN with the channel's inner planes held. The barriers use this stack's line-up, HSE06 edges for the channel, and dielectric-dependent PBE0 edges for the vibrating glass. The channel is two mirrored halves, whose backs are capped with hydrogen and face each other across a gap.", "check_against_measurements": {"summary": "Barriers for holes were compared with 18 photoemission values from three groups, mostly of simple oxides on GaN. A change of insulator within one group's values was 0.63 eV off, against 1.03 eV for predicting no change, but among the metal oxides alone it was hardly better than predicting no change. Barriers for electrons failed the same check (1.6 eV off, no better than no change), and oxynitrides, the interface's own dipole and the other properties are unchecked.", "properties": {"barrier for holes": {"bar": "missed, with an error in a change of 0.63 eV, where 0.5 was allowed and predicting no change gives 1.03", "least_change_taken_as_resolved": "0.65 eV"}}, "failed": {"barrier for electrons": "an error in a change of 1.63 eV, against a bar of 0.50 and 1.60 for predicting no change"}}, "known_limit": "Against 12 measured cases on GaN and SiC, ten of this method's conduction edges were within about 0.8 eV, as often high as low. MgO's was about 3 eV too low, and that of an oxide of Al and Ti 1.5 eV too high. So a change in the barrier for electrons between insulators was no better than predicting none.", "caveats": ["By our own rule, a cell is partly crystallised if its cations' strongest Bragg peak is over half a perfect crystal's. Glassy ones have 0.15 to 0.4 of it, and some lie between.", "The hybrid's gaps of these glasses can miss those of real films by about 2 eV either way. Silica's is 9.9 eV against a measured 8.9 (Afanas'ev and Stesmans, 2000), and MgO's barriers on GaN are 2.3 eV for holes and 0.1 for electrons, against a measured 1.2 and 2.8 (Supardan and colleagues, 2019)."], "against_photoemission": "This very pair wasn't compared. In the check's SiO₂ on 4H-SiC, the insulator's conduction edge over the channel's valence edge is 0.13 eV above one group's measured value, and the barrier for holes is 0.88 eV above one group's measured value. This design may miss by another amount.", "quench_ps": 13.8, "partly_crystallised": false, "strongest_bragg_peak_of_the_cations": 0.234, "barriers_ev": {"electrons": 1.377, "holes": 2.793}, "r2scan_gap_at_one_k_point_ev": 2.21, "largest_force_left_ev_angstrom": 0.033, "structure_from_learned_potential": {"lattice_angstrom": [[9.228, 5.328, 0.0], [-9.228, 5.328, 0.0], [0.0, 0.0, 46.09]], "sites_fractional": [["Si", 0.0021, 0.5017, 0.5913], ["Si", 0.1677, 0.8344, 0.5932], ["Si", 0.0044, 0.0035, 0.5943], ["Si", 0.167, 0.3371, 0.5961], ["Si", 0.3364, 0.6701, 0.5921], ["Si", 0.3376, 0.1705, 0.5948], ["Si", 0.501, 0.5029, 0.5923], ["Si", 0.6713, 0.8376, 0.5927], ["Si", 0.5001, 0.004, 0.5967], ["Si", 0.675, 0.3411, 0.5969], ["Si", 0.8301, 0.6698, 0.5941], ["Si", 0.839, 0.1678, 0.5968], ["C", 0.1687, 0.6693, 0.5789], ["C", 0.3343, 0.0016, 0.5811], ["C", 0.1706, 0.1719, 0.5817], ["C", 0.3329, 0.5007, 0.5806], ["C", 0.5039, 0.8391, 0.5814], ["C", 0.5058, 0.3367, 0.5816], ["C", 0.667, 0.67, 0.579], ["C", 0.8368, 0.0036, 0.5808], ["C", 0.6705, 0.1703, 0.5835], ["C", 0.8355, 0.505, 0.581], ["C", 0.0005, 0.8342, 0.5813], ["C", 0.0003, 0.3333, 0.5809], ["Si", 0.1669, 0.6672, 0.5388], ["Si", 0.3336, 0.0003, 0.5401], ["Si", 0.1674, 0.1679, 0.5404], ["Si", 0.3326, 0.4994, 0.5397], ["Si", 0.5008, 0.8349, 0.54], ["Si", 0.5014, 0.3336, 0.5403], ["Si", 0.6669, 0.6673, 0.539], ["Si", 0.8339, 0.001, 0.5399], ["Si", 0.6674, 0.1674, 0.5412], ["Si", 0.8329, 0.5005, 0.5399], ["Si", 0.9999, 0.8333, 0.54], ["Si", 0.9997, 0.3324, 0.54], ["C", 0.1667, 0.5, 0.5264], ["C", 0.3333, 0.8333, 0.5264], ["C", 0.1667, 1.0, 0.5264], ["C", 0.3333, 0.3333, 0.5264], ["C", 0.5, 0.6667, 0.5264], ["C", 0.5, 0.1667, 0.5264], ["C", 0.6667, 0.5, 0.5264], ["C", 0.8333, 0.8333, 0.5264], ["C", 0.6667, 1.0, 0.5264], ["C", 0.8333, 0.3333, 0.5264], ["C", 0.0, 0.6667, 0.5264], ["C", 0.0, 0.1667, 0.5264], ["Si", 0.1667, 0.5, 0.4853], ["Si", 0.3333, 0.8333, 0.4853], ["Si", 0.1667, 1.0, 0.4853], ["Si", 0.3333, 0.3333, 0.4853], ["Si", 0.5, 0.6667, 0.4853], ["Si", 0.5, 0.1667, 0.4853], ["Si", 0.6667, 0.5, 0.4853], ["Si", 0.8333, 0.8333, 0.4853], ["Si", 0.6667, 1.0, 0.4853], ["Si", 0.8333, 0.3333, 0.4853], ["Si", 0.0, 0.6667, 0.4853], ["Si", 0.0, 0.1667, 0.4853], ["C", 0.1667, 0.6667, 0.4716], ["C", 0.3333, 0.0, 0.4716], ["C", 0.1667, 0.1667, 0.4716], ["C", 0.3333, 0.5, 0.4716], ["C", 0.5, 0.8333, 0.4716], ["C", 0.5, 0.3333, 0.4716], ["C", 0.6667, 0.6667, 0.4716], ["C", 0.8333, 0.0, 0.4716], ["C", 0.6667, 0.1667, 0.4716], ["C", 0.8333, 0.5, 0.4716], ["C", 0.0, 0.8333, 0.4716], ["C", 0.0, 0.3333, 0.4716], ["Si", 0.1667, 0.6667, 0.4307], ["Si", 0.3333, 0.0, 0.4307], ["Si", 0.1667, 0.1667, 0.4307], ["Si", 0.3333, 0.5, 0.4307], ["Si", 0.5, 0.8333, 0.4307], ["Si", 0.5, 0.3333, 0.4307], ["Si", 0.6667, 0.6667, 0.4307], ["Si", 0.8333, 0.0, 0.4307], ["Si", 0.6667, 0.1667, 0.4307], ["Si", 0.8333, 0.5, 0.4307], ["Si", 0.0, 0.8333, 0.4307], ["Si", 0.0, 0.3333, 0.4307], ["C", 1.0, 0.5, 0.4172], ["C", 0.1667, 0.8333, 0.4172], ["C", 0.0, 0.0, 0.4172], ["C", 0.1667, 0.3333, 0.4172], ["C", 0.3333, 0.6667, 0.4172], ["C", 0.3333, 0.1667, 0.4172], ["C", 0.5, 0.5, 0.4172], ["C", 0.6667, 0.8333, 0.4172], ["C", 0.5, 1.0, 0.4172], ["C", 0.6667, 0.3333, 0.4172], ["C", 0.8333, 0.6667, 0.4172], ["C", 0.8333, 0.1667, 0.4172], ["Si", 1.0, 0.5, 0.3761], ["Si", 0.1667, 0.8333, 0.3761], ["Si", 0.0, 0.0, 0.3761], ["Si", 0.1667, 0.3333, 0.3761], ["Si", 0.3333, 0.6667, 0.3761], ["Si", 0.3333, 0.1667, 0.3761], ["Si", 0.5, 0.5, 0.3761], ["Si", 0.6667, 0.8333, 0.3761], ["Si", 0.5, 1.0, 0.3761], ["Si", 0.6667, 0.3333, 0.3761], ["Si", 0.8333, 0.6667, 0.3761], ["Si", 0.8333, 0.1667, 0.3761], ["C", 0.1667, 0.6667, 0.3624], ["C", 0.3333, 0.0, 0.3624], ["C", 0.1667, 0.1667, 0.3624], ["C", 0.3333, 0.5, 0.3624], ["C", 0.5, 0.8333, 0.3624], ["C", 0.5, 0.3333, 0.3624], ["C", 0.6667, 0.6667, 0.3624], ["C", 0.8333, 0.0, 0.3624], ["C", 0.6667, 0.1667, 0.3624], ["C", 0.8333, 0.5, 0.3624], ["C", 0.0, 0.8333, 0.3624], ["C", 0.0, 0.3333, 0.3624], ["H", 0.1667, 0.6667, 0.3392], ["H", 0.3333, 0.0, 0.3392], ["H", 0.1667, 0.1667, 0.3392], ["H", 0.3333, 0.5, 0.3392], ["H", 0.5, 0.8333, 0.3392], ["H", 0.5, 0.3333, 0.3392], ["H", 0.6667, 0.6667, 0.3392], ["H", 0.8333, 0.0, 0.3392], ["H", 0.6667, 0.1667, 0.3392], ["H", 0.8333, 0.5, 0.3392], ["H", 0.0, 0.8333, 0.3392], ["H", 0.0, 0.3333, 0.3392], ["Si", 0.0026, 0.5036, 0.999], ["Si", 0.1713, 0.8462, 0.9973], ["Si", 0.9942, 0.0076, 0.998], ["Si", 0.1664, 0.3385, 0.0005], ["Si", 0.333, 0.6684, 0.0009], ["Si", 0.3301, 0.1714, 0.0005], ["Si", 0.4988, 0.4986, 0.001], ["Si", 0.6635, 0.8311, 0.0001], ["Si", 0.5022, 0.0011, 0.0016], ["Si", 0.6599, 0.3249, 0.9979], ["Si", 0.8281, 0.6718, 0.9966], ["Si", 0.834, 0.1704, 0.002], ["C", 0.1664, 0.6746, 0.0127], ["C", 0.3346, 0.0053, 0.0134], ["C", 0.1638, 0.1698, 0.0134], ["C", 0.3338, 0.5022, 0.0146], ["C", 0.499, 0.8333, 0.014], ["C", 0.4996, 0.3321, 0.0138], ["C", 0.6657, 0.6668, 0.0139], ["C", 0.8284, 0.9994, 0.0143], ["C", 0.6661, 0.1686, 0.0147], ["C", 0.8296, 0.5004, 0.0094], ["C", 0.9988, 0.8375, 0.0107], ["C", 0.001, 0.3385, 0.0147], ["Si", 0.1664, 0.6686, 0.054], ["Si", 0.3331, 0.0006, 0.0545], ["Si", 0.1658, 0.1671, 0.0544], ["Si", 0.3334, 0.5003, 0.0549], ["Si", 0.5, 0.8331, 0.0548], ["Si", 0.5002, 0.3326, 0.0546], ["Si", 0.6671, 0.667, 0.0545], ["Si", 0.8326, 0.9995, 0.0547], ["Si", 0.6664, 0.1675, 0.0551], ["Si", 0.8323, 0.5, 0.0531], ["Si", 0.9996, 0.8338, 0.0532], ["Si", 0.0006, 0.3346, 0.0549], ["C", 0.1667, 0.5, 0.0682], ["C", 0.3333, 0.8333, 0.0682], ["C", 0.1667, 1.0, 0.0682], ["C", 0.3333, 0.3333, 0.0682], ["C", 0.5, 0.6667, 0.0682], ["C", 0.5, 0.1667, 0.0682], ["C", 0.6667, 0.5, 0.0682], ["C", 0.8333, 0.8333, 0.0682], ["C", 0.6667, 1.0, 0.0682], ["C", 0.8333, 0.3333, 0.0682], ["C", 0.0, 0.6667, 0.0682], ["C", 0.0, 0.1667, 0.0682], ["Si", 0.1667, 0.5, 0.1093], ["Si", 0.3333, 0.8333, 0.1093], ["Si", 0.1667, 1.0, 0.1093], ["Si", 0.3333, 0.3333, 0.1093], ["Si", 0.5, 0.6667, 0.1093], ["Si", 0.5, 0.1667, 0.1093], ["Si", 0.6667, 0.5, 0.1093], ["Si", 0.8333, 0.8333, 0.1093], ["Si", 0.6667, 1.0, 0.1093], ["Si", 0.8333, 0.3333, 0.1093], ["Si", 0.0, 0.6667, 0.1093], ["Si", 0.0, 0.1667, 0.1093], ["C", 0.1667, 0.6667, 0.1229], ["C", 0.3333, 0.0, 0.1229], ["C", 0.1667, 0.1667, 0.1229], ["C", 0.3333, 0.5, 0.1229], ["C", 0.5, 0.8333, 0.1229], ["C", 0.5, 0.3333, 0.1229], ["C", 0.6667, 0.6667, 0.1229], ["C", 0.8333, 0.0, 0.1229], ["C", 0.6667, 0.1667, 0.1229], ["C", 0.8333, 0.5, 0.1229], ["C", 0.0, 0.8333, 0.1229], ["C", 0.0, 0.3333, 0.1229], ["Si", 0.1667, 0.6667, 0.1639], ["Si", 0.3333, 0.0, 0.1639], ["Si", 0.1667, 0.1667, 0.1639], ["Si", 0.3333, 0.5, 0.1639], ["Si", 0.5, 0.8333, 0.1639], ["Si", 0.5, 0.3333, 0.1639], ["Si", 0.6667, 0.6667, 0.1639], ["Si", 0.8333, 0.0, 0.1639], ["Si", 0.6667, 0.1667, 0.1639], ["Si", 0.8333, 0.5, 0.1639], ["Si", 0.0, 0.8333, 0.1639], ["Si", 0.0, 0.3333, 0.1639], ["C", 1.0, 0.5, 0.1774], ["C", 0.1667, 0.8333, 0.1774], ["C", 0.0, 0.0, 0.1774], ["C", 0.1667, 0.3333, 0.1774], ["C", 0.3333, 0.6667, 0.1774], ["C", 0.3333, 0.1667, 0.1774], ["C", 0.5, 0.5, 0.1774], ["C", 0.6667, 0.8333, 0.1774], ["C", 0.5, 1.0, 0.1774], ["C", 0.6667, 0.3333, 0.1774], ["C", 0.8333, 0.6667, 0.1774], ["C", 0.8333, 0.1667, 0.1774], ["Si", 1.0, 0.5, 0.2185], ["Si", 0.1667, 0.8333, 0.2185], ["Si", 0.0, 0.0, 0.2185], ["Si", 0.1667, 0.3333, 0.2185], ["Si", 0.3333, 0.6667, 0.2185], ["Si", 0.3333, 0.1667, 0.2185], ["Si", 0.5, 0.5, 0.2185], ["Si", 0.6667, 0.8333, 0.2185], ["Si", 0.5, 1.0, 0.2185], ["Si", 0.6667, 0.3333, 0.2185], ["Si", 0.8333, 0.6667, 0.2185], ["Si", 0.8333, 0.1667, 0.2185], ["C", 0.1667, 0.6667, 0.2322], ["C", 0.3333, 0.0, 0.2322], ["C", 0.1667, 0.1667, 0.2322], ["C", 0.3333, 0.5, 0.2322], ["C", 0.5, 0.8333, 0.2322], ["C", 0.5, 0.3333, 0.2322], ["C", 0.6667, 0.6667, 0.2322], ["C", 0.8333, 0.0, 0.2322], ["C", 0.6667, 0.1667, 0.2322], ["C", 0.8333, 0.5, 0.2322], ["C", 0.0, 0.8333, 0.2322], ["C", 0.0, 0.3333, 0.2322], ["H", 0.1667, 0.6667, 0.2554], ["H", 0.3333, 0.0, 0.2554], ["H", 0.1667, 0.1667, 0.2554], ["H", 0.3333, 0.5, 0.2554], ["H", 0.5, 0.8333, 0.2554], ["H", 0.5, 0.3333, 0.2554], ["H", 0.6667, 0.6667, 0.2554], ["H", 0.8333, 0.0, 0.2554], ["H", 0.6667, 0.1667, 0.2554], ["H", 0.8333, 0.5, 0.2554], ["H", 0.0, 0.8333, 0.2554], ["H", 0.0, 0.3333, 0.2554], ["O", 0.6211, 0.0917, 0.7221], ["O", 0.6048, 0.6068, 0.9191], ["Zr", 0.8615, 0.3044, 0.7997], ["O", 0.9042, 0.1483, 0.8055], ["Zr", 0.8631, 0.0792, 0.9337], ["O", 0.7033, 0.9406, 0.69], ["O", 0.7224, 0.2399, 0.8418], ["Si", 0.1755, 0.6279, 0.7779], ["O", 0.7036, 0.3657, 0.6322], ["O", 0.4912, 0.9691, 0.8384], ["Zr", 0.4995, 0.3724, 0.9307], ["O", 0.9699, 0.1712, 0.6872], ["O", 0.4989, 0.4809, 0.9664], ["O", 0.0239, 0.5167, 0.6272], ["Zr", 0.238, 0.6881, 0.7108], ["O", 0.3226, 0.9106, 0.6982], ["O", 0.8771, 0.706, 0.7319], ["O", 0.429, 0.7357, 0.7016], ["O", 0.7565, 0.6251, 0.8684], ["Si", 0.5699, 0.1305, 0.8254], ["Si", 0.7301, 0.3835, 0.6679], ["O", 0.6897, 0.1124, 0.9208], ["O", 0.6326, 0.1463, 0.7919], ["O", 0.6354, 0.3762, 0.8994], ["Zr", 0.2019, 0.1413, 0.7647], ["O", 0.4717, 0.202, 0.8211], ["Si", 0.7953, 0.6174, 0.8035], ["O", 0.1934, 0.5222, 0.9179], ["O", 0.2163, 0.0591, 0.6798], ["Zr", 0.8232, 0.1335, 0.7245], ["O", 0.1967, 0.8885, 0.9617], ["O", 0.3197, 0.6753, 0.6274], ["O", 0.1536, 0.6051, 0.6712], ["O", 0.6218, 0.8433, 0.8017], ["Zr", 0.0413, 0.3611, 0.6647], ["O", 0.1724, 0.4435, 0.7036], ["Si", 0.2645, 0.0353, 0.9412], ["O", 0.3432, 0.5978, 0.8615], ["O", 0.6803, 0.8261, 0.6292], ["Zr", 0.4648, 0.7774, 0.8303], ["O", 0.5129, 0.525, 0.6276], ["O", 0.3614, 0.3748, 0.9027], ["O", 0.6574, 0.8156, 0.9645], ["Zr", 0.7692, 0.4317, 0.8658], ["O", 0.4314, 0.1061, 0.9263], ["Si", 0.5819, 0.1274, 0.9422], ["O", 0.3537, 0.1728, 0.6296], ["Zr", 0.5885, 0.5346, 0.7461], ["O", 0.3707, 0.4191, 0.7402], ["Zr", 0.495, 0.5461, 0.8768], ["O", 0.6268, 0.7632, 0.8575], ["Si", 0.2168, 0.4103, 0.7353], ["O", 0.8228, 0.7673, 0.8204], ["O", 0.2602, 0.1265, 0.8554], ["O", 0.8334, 0.2804, 0.7554], ["Zr", 0.4102, 0.0919, 0.6621], ["O", 0.8596, 0.1625, 0.6322], ["O", 0.1648, 0.0354, 0.9158], ["Si", 0.8887, 0.7043, 0.6962], ["O", 0.2639, 0.2351, 0.8022], ["O", 0.8345, 0.1814, 0.9676], ["Zr", 0.1261, 0.4262, 0.8798], ["O", 0.0624, 0.7552, 0.6932], ["O", 0.2324, 0.5624, 0.7505], ["O", 0.0115, 0.2134, 0.9057], ["O", 0.645, 0.5708, 0.7865], ["O", 0.3051, 0.7181, 0.7999], ["Si", 0.1788, 0.9284, 0.7009], ["Si", 0.1711, 0.6648, 0.6389], ["O", 0.0451, 0.4906, 0.7932], ["O", 0.5989, 0.6628, 0.6745], ["O", 0.5698, 0.2675, 0.6795], ["O", 0.0016, 0.9993, 0.6291], ["O", 0.3208, 0.1756, 0.9644], ["O", 0.8044, 0.8766, 0.919], ["O", 0.3809, 0.1473, 0.7538], ["Si", 0.7891, 0.7804, 0.8557], ["O", 0.0315, 0.5084, 0.9638], ["Si", 0.1788, 0.5107, 0.9517], ["O", 0.1657, 0.809, 0.6295], ["Si", 0.6498, 0.6646, 0.642], ["O", 0.1428, 0.7318, 0.7537], ["O", 0.4581, 0.4125, 0.8439], ["Si", 0.355, 0.2478, 0.832], ["O", 0.1707, 0.3635, 0.9652], ["O", 0.3202, 0.6524, 0.9657], ["O", 0.9307, 0.6742, 0.782], ["O", 0.8822, 0.8357, 0.6808], ["Si", 0.0139, 0.7967, 0.7564], ["Si", 0.7177, 0.7404, 0.9404], ["O", 0.6303, 0.72, 0.7287], ["O", 0.4883, 0.0079, 0.6319], ["Zr", 0.8738, 0.0003, 0.6602], ["Zr", 0.5899, 0.2038, 0.751], ["O", 0.5138, 0.0001, 0.9666], ["O", 0.815, 0.9916, 0.751], ["O", 0.9643, 0.4651, 0.8716], ["O", 0.6533, 0.4001, 0.7367], ["O", 0.1007, 0.2498, 0.7464], ["O", 0.8535, 0.3459, 0.6777], ["O", 0.1586, 0.3492, 0.6314], ["O", 0.7858, 0.5471, 0.6813], ["O", 0.808, 0.6826, 0.961], ["Zr", 0.8282, 0.95, 0.7918], ["Zr", 0.1006, 0.1073, 0.8803], ["O", 0.9228, 0.9352, 0.8634], ["O", 0.7966, 0.6662, 0.6295], ["O", 0.6308, 0.2862, 0.9615], ["O", 0.9818, 0.0292, 0.964], ["O", 0.7914, 0.4848, 0.8206], ["Si", 0.5956, 0.7731, 0.6991], ["O", 0.1246, 0.9425, 0.733], ["O", 0.0219, 0.937, 0.7771], ["O", 0.1291, 0.2801, 0.8557]]}, "structure_after_r2scan": {"lattice_angstrom": [[9.228, 5.328, 0.0], [-9.228, 5.328, 0.0], [0.0, 0.0, 46.09]], "sites_fractional": [["Si", 0.0018, 0.4989, 0.5918], ["Si", 0.1675, 0.83, 0.5942], ["Si", 0.0034, 0.9997, 0.5951], ["Si", 0.1665, 0.3339, 0.5959], ["Si", 0.3361, 0.6669, 0.5922], ["Si", 0.3366, 0.167, 0.5951], ["Si", 0.499, 0.4987, 0.5921], ["Si", 0.6695, 0.8333, 0.5929], ["Si", 0.5001, 0.0004, 0.5965], ["Si", 0.6733, 0.3372, 0.5968], ["Si", 0.8291, 0.6657, 0.5942], ["Si", 0.8381, 0.1643, 0.5971], ["C", 0.1682, 0.6663, 0.5791], ["C", 0.3333, 0.9983, 0.5815], ["C", 0.1694, 0.1681, 0.582], ["C", 0.3322, 0.4981, 0.5804], ["C", 0.5034, 0.8358, 0.5814], ["C", 0.5043, 0.3332, 0.5815], ["C", 0.6661, 0.6666, 0.5791], ["C", 0.8359, 0.9997, 0.5812], ["C", 0.67, 0.1674, 0.5835], ["C", 0.835, 0.5017, 0.5812], ["C", 0.0005, 0.8311, 0.5819], ["C", 0.9994, 0.3307, 0.5811], ["Si", 0.1668, 0.6668, 0.539], ["Si", 0.3332, 0.9995, 0.5403], ["Si", 0.1672, 0.1671, 0.5406], ["Si", 0.3324, 0.499, 0.5396], ["Si", 0.5009, 0.8344, 0.54], ["Si", 0.5011, 0.3328, 0.5402], ["Si", 0.6667, 0.6669, 0.539], ["Si", 0.8337, 0.0004, 0.5401], ["Si", 0.6674, 0.1669, 0.5412], ["Si", 0.833, 0.5001, 0.54], ["Si", 0.0001, 0.8328, 0.5403], ["Si", 0.9994, 0.332, 0.5401], ["C", 0.1667, 0.5, 0.5264], ["C", 0.3333, 0.8333, 0.5264], ["C", 0.1667, 1.0, 0.5264], ["C", 0.3333, 0.3333, 0.5264], ["C", 0.5, 0.6667, 0.5264], ["C", 0.5, 0.1667, 0.5264], ["C", 0.6667, 0.5, 0.5264], ["C", 0.8333, 0.8333, 0.5264], ["C", 0.6667, 1.0, 0.5264], ["C", 0.8333, 0.3333, 0.5264], ["C", 0.0, 0.6667, 0.5264], ["C", 0.0, 0.1667, 0.5264], ["Si", 0.1667, 0.5, 0.4853], ["Si", 0.3333, 0.8333, 0.4853], ["Si", 0.1667, 1.0, 0.4853], ["Si", 0.3333, 0.3333, 0.4853], ["Si", 0.5, 0.6667, 0.4853], ["Si", 0.5, 0.1667, 0.4853], ["Si", 0.6667, 0.5, 0.4853], ["Si", 0.8333, 0.8333, 0.4853], ["Si", 0.6667, 1.0, 0.4853], ["Si", 0.8333, 0.3333, 0.4853], ["Si", 0.0, 0.6667, 0.4853], ["Si", 0.0, 0.1667, 0.4853], ["C", 0.1667, 0.6667, 0.4716], ["C", 0.3333, 0.0, 0.4716], ["C", 0.1667, 0.1667, 0.4716], ["C", 0.3333, 0.5, 0.4716], ["C", 0.5, 0.8333, 0.4716], ["C", 0.5, 0.3333, 0.4716], ["C", 0.6667, 0.6667, 0.4716], ["C", 0.8333, 0.0, 0.4716], ["C", 0.6667, 0.1667, 0.4716], ["C", 0.8333, 0.5, 0.4716], ["C", 0.0, 0.8333, 0.4716], ["C", 0.0, 0.3333, 0.4716], ["Si", 0.1667, 0.6667, 0.4307], ["Si", 0.3333, 0.0, 0.4307], ["Si", 0.1667, 0.1667, 0.4307], ["Si", 0.3333, 0.5, 0.4307], ["Si", 0.5, 0.8333, 0.4307], ["Si", 0.5, 0.3333, 0.4307], ["Si", 0.6667, 0.6667, 0.4307], ["Si", 0.8333, 0.0, 0.4307], ["Si", 0.6667, 0.1667, 0.4307], ["Si", 0.8333, 0.5, 0.4307], ["Si", 0.0, 0.8333, 0.4307], ["Si", 0.0, 0.3333, 0.4307], ["C", 1.0, 0.5, 0.4172], ["C", 0.1667, 0.8333, 0.4172], ["C", 0.0, 0.0, 0.4172], ["C", 0.1667, 0.3333, 0.4172], ["C", 0.3333, 0.6667, 0.4172], ["C", 0.3333, 0.1667, 0.4172], ["C", 0.5, 0.5, 0.4172], ["C", 0.6667, 0.8333, 0.4172], ["C", 0.5, 1.0, 0.4172], ["C", 0.6667, 0.3333, 0.4172], ["C", 0.8333, 0.6667, 0.4172], ["C", 0.8333, 0.1667, 0.4172], ["Si", 1.0, 0.5, 0.3761], ["Si", 0.1667, 0.8333, 0.3761], ["Si", 0.0, 0.0, 0.3761], ["Si", 0.1667, 0.3333, 0.3761], ["Si", 0.3333, 0.6667, 0.3761], ["Si", 0.3333, 0.1667, 0.3761], ["Si", 0.5, 0.5, 0.3761], ["Si", 0.6667, 0.8333, 0.3761], ["Si", 0.5, 1.0, 0.3761], ["Si", 0.6667, 0.3333, 0.3761], ["Si", 0.8333, 0.6667, 0.3761], ["Si", 0.8333, 0.1667, 0.3761], ["C", 0.1667, 0.6667, 0.3624], ["C", 0.3333, 0.0, 0.3624], ["C", 0.1667, 0.1667, 0.3624], ["C", 0.3333, 0.5, 0.3624], ["C", 0.5, 0.8333, 0.3624], ["C", 0.5, 0.3333, 0.3624], ["C", 0.6667, 0.6667, 0.3624], ["C", 0.8333, 0.0, 0.3624], ["C", 0.6667, 0.1667, 0.3624], ["C", 0.8333, 0.5, 0.3624], ["C", 0.0, 0.8333, 0.3624], ["C", 0.0, 0.3333, 0.3624], ["H", 0.1667, 0.6667, 0.3392], ["H", 0.3333, 0.0, 0.3392], ["H", 0.1667, 0.1667, 0.3392], ["H", 0.3333, 0.5, 0.3392], ["H", 0.5, 0.8333, 0.3392], ["H", 0.5, 0.3333, 0.3392], ["H", 0.6667, 0.6667, 0.3392], ["H", 0.8333, 0.0, 0.3392], ["H", 0.6667, 0.1667, 0.3392], ["H", 0.8333, 0.5, 0.3392], ["H", 0.0, 0.8333, 0.3392], ["H", 0.0, 0.3333, 0.3392], ["Si", 0.0014, 0.501, 0.9993], ["Si", 0.1704, 0.8421, 0.9981], ["Si", 0.9939, 0.0047, 0.9985], ["Si", 0.1655, 0.3364, 0.0008], ["Si", 0.3316, 0.6657, 0.0009], ["Si", 0.3291, 0.1681, 0.001], ["Si", 0.4975, 0.4964, 0.0014], ["Si", 0.663, 0.8285, 1.0], ["Si", 0.5019, 0.9985, 0.0019], ["Si", 0.6597, 0.3229, 0.9985], ["Si", 0.828, 0.6689, 0.9972], ["Si", 0.8333, 0.1679, 0.0021], ["C", 0.1656, 0.6719, 0.0129], ["C", 0.3345, 0.0029, 0.0136], ["C", 0.1634, 0.1678, 0.0134], ["C", 0.3331, 0.5003, 0.0147], ["C", 0.4983, 0.8305, 0.0138], ["C", 0.4988, 0.3299, 0.0138], ["C", 0.6649, 0.6646, 0.0139], ["C", 0.8278, 0.9972, 0.0142], ["C", 0.6657, 0.1663, 0.0148], ["C", 0.8291, 0.4983, 0.0096], ["C", 0.9985, 0.8351, 0.0109], ["C", 0.9998, 0.3359, 0.0148], ["Si", 0.1663, 0.6681, 0.0541], ["Si", 0.3333, 0.0004, 0.0546], ["Si", 0.1657, 0.1669, 0.0545], ["Si", 0.3333, 0.5, 0.055], ["Si", 0.4999, 0.8324, 0.0547], ["Si", 0.5, 0.3321, 0.0547], ["Si", 0.6668, 0.6666, 0.0545], ["Si", 0.8322, 0.9989, 0.0546], ["Si", 0.6664, 0.1671, 0.0551], ["Si", 0.8322, 0.4995, 0.0533], ["Si", 0.9995, 0.8334, 0.0533], ["Si", 0.0003, 0.334, 0.0549], ["C", 0.1667, 0.5, 0.0682], ["C", 0.3333, 0.8333, 0.0682], ["C", 0.1667, 1.0, 0.0682], ["C", 0.3333, 0.3333, 0.0682], ["C", 0.5, 0.6667, 0.0682], ["C", 0.5, 0.1667, 0.0682], ["C", 0.6667, 0.5, 0.0682], ["C", 0.8333, 0.8333, 0.0682], ["C", 0.6667, 1.0, 0.0682], ["C", 0.8333, 0.3333, 0.0682], ["C", 0.0, 0.6667, 0.0682], ["C", 0.0, 0.1667, 0.0682], ["Si", 0.1667, 0.5, 0.1093], ["Si", 0.3333, 0.8333, 0.1093], ["Si", 0.1667, 1.0, 0.1093], ["Si", 0.3333, 0.3333, 0.1093], ["Si", 0.5, 0.6667, 0.1093], ["Si", 0.5, 0.1667, 0.1093], ["Si", 0.6667, 0.5, 0.1093], ["Si", 0.8333, 0.8333, 0.1093], ["Si", 0.6667, 1.0, 0.1093], ["Si", 0.8333, 0.3333, 0.1093], ["Si", 0.0, 0.6667, 0.1093], ["Si", 0.0, 0.1667, 0.1093], ["C", 0.1667, 0.6667, 0.1229], ["C", 0.3333, 0.0, 0.1229], ["C", 0.1667, 0.1667, 0.1229], ["C", 0.3333, 0.5, 0.1229], ["C", 0.5, 0.8333, 0.1229], ["C", 0.5, 0.3333, 0.1229], ["C", 0.6667, 0.6667, 0.1229], ["C", 0.8333, 0.0, 0.1229], ["C", 0.6667, 0.1667, 0.1229], ["C", 0.8333, 0.5, 0.1229], ["C", 0.0, 0.8333, 0.1229], ["C", 0.0, 0.3333, 0.1229], ["Si", 0.1667, 0.6667, 0.1639], ["Si", 0.3333, 0.0, 0.1639], ["Si", 0.1667, 0.1667, 0.1639], ["Si", 0.3333, 0.5, 0.1639], ["Si", 0.5, 0.8333, 0.1639], ["Si", 0.5, 0.3333, 0.1639], ["Si", 0.6667, 0.6667, 0.1639], ["Si", 0.8333, 0.0, 0.1639], ["Si", 0.6667, 0.1667, 0.1639], ["Si", 0.8333, 0.5, 0.1639], ["Si", 0.0, 0.8333, 0.1639], ["Si", 0.0, 0.3333, 0.1639], ["C", 1.0, 0.5, 0.1774], ["C", 0.1667, 0.8333, 0.1774], ["C", 0.0, 0.0, 0.1774], ["C", 0.1667, 0.3333, 0.1774], ["C", 0.3333, 0.6667, 0.1774], ["C", 0.3333, 0.1667, 0.1774], ["C", 0.5, 0.5, 0.1774], ["C", 0.6667, 0.8333, 0.1774], ["C", 0.5, 1.0, 0.1774], ["C", 0.6667, 0.3333, 0.1774], ["C", 0.8333, 0.6667, 0.1774], ["C", 0.8333, 0.1667, 0.1774], ["Si", 1.0, 0.5, 0.2185], ["Si", 0.1667, 0.8333, 0.2185], ["Si", 0.0, 0.0, 0.2185], ["Si", 0.1667, 0.3333, 0.2185], ["Si", 0.3333, 0.6667, 0.2185], ["Si", 0.3333, 0.1667, 0.2185], ["Si", 0.5, 0.5, 0.2185], ["Si", 0.6667, 0.8333, 0.2185], ["Si", 0.5, 1.0, 0.2185], ["Si", 0.6667, 0.3333, 0.2185], ["Si", 0.8333, 0.6667, 0.2185], ["Si", 0.8333, 0.1667, 0.2185], ["C", 0.1667, 0.6667, 0.2322], ["C", 0.3333, 0.0, 0.2322], ["C", 0.1667, 0.1667, 0.2322], ["C", 0.3333, 0.5, 0.2322], ["C", 0.5, 0.8333, 0.2322], ["C", 0.5, 0.3333, 0.2322], ["C", 0.6667, 0.6667, 0.2322], ["C", 0.8333, 0.0, 0.2322], ["C", 0.6667, 0.1667, 0.2322], ["C", 0.8333, 0.5, 0.2322], ["C", 0.0, 0.8333, 0.2322], ["C", 0.0, 0.3333, 0.2322], ["H", 0.1667, 0.6667, 0.2554], ["H", 0.3333, 0.0, 0.2554], ["H", 0.1667, 0.1667, 0.2554], ["H", 0.3333, 0.5, 0.2554], ["H", 0.5, 0.8333, 0.2554], ["H", 0.5, 0.3333, 0.2554], ["H", 0.6667, 0.6667, 0.2554], ["H", 0.8333, 0.0, 0.2554], ["H", 0.6667, 0.1667, 0.2554], ["H", 0.8333, 0.5, 0.2554], ["H", 0.0, 0.8333, 0.2554], ["H", 0.0, 0.3333, 0.2554], ["O", 0.6293, 0.0707, 0.7231], ["O", 0.6077, 0.596, 0.9195], ["Zr", 0.8579, 0.2697, 0.8031], ["O", 0.901, 0.1135, 0.8082], ["Zr", 0.8611, 0.0694, 0.9345], ["O", 0.7039, 0.9117, 0.6943], ["O", 0.7113, 0.2045, 0.8441], ["Si", 0.1693, 0.5912, 0.7793], ["O", 0.6976, 0.3587, 0.6321], ["O", 0.4858, 0.9316, 0.8402], ["Zr", 0.4932, 0.3602, 0.933], ["O", 0.9578, 0.1519, 0.6871], ["O", 0.4961, 0.4774, 0.9668], ["O", 0.0243, 0.5127, 0.6278], ["Zr", 0.2363, 0.6582, 0.7123], ["O", 0.3244, 0.8788, 0.6989], ["O", 0.8862, 0.6901, 0.7319], ["O", 0.4305, 0.7055, 0.7077], ["O", 0.762, 0.5988, 0.869], ["Si", 0.5617, 0.0925, 0.8271], ["Si", 0.7279, 0.3749, 0.6676], ["O", 0.6903, 0.1096, 0.9206], ["O", 0.6302, 0.1112, 0.7941], ["O", 0.621, 0.3616, 0.899], ["Zr", 0.2053, 0.1159, 0.7646], ["O", 0.4576, 0.1565, 0.822], ["Si", 0.7886, 0.5786, 0.8032], ["O", 0.1839, 0.512, 0.9177], ["O", 0.2239, 0.0398, 0.6824], ["Zr", 0.8291, 0.1013, 0.7275], ["O", 0.197, 0.8818, 0.9624], ["O", 0.3214, 0.67, 0.6275], ["O", 0.1621, 0.5885, 0.6715], ["O", 0.6209, 0.8098, 0.8028], ["Zr", 0.0341, 0.3431, 0.6639], ["O", 0.1639, 0.4158, 0.7041], ["Si", 0.2635, 0.0263, 0.9419], ["O", 0.346, 0.5665, 0.8619], ["O", 0.6757, 0.8176, 0.6298], ["Zr", 0.4611, 0.741, 0.8312], ["O", 0.5076, 0.517, 0.6273], ["O", 0.356, 0.3628, 0.9045], ["O", 0.6597, 0.8119, 0.9641], ["Zr", 0.7636, 0.4, 0.8671], ["O", 0.43, 0.098, 0.927], ["Si", 0.5827, 0.1227, 0.9425], ["O", 0.3514, 0.167, 0.6301], ["Zr", 0.5658, 0.4814, 0.7475], ["O", 0.3434, 0.3619, 0.7415], ["Zr", 0.5009, 0.5147, 0.8772], ["O", 0.6259, 0.7295, 0.8578], ["Si", 0.1969, 0.3696, 0.7355], ["O", 0.8165, 0.7283, 0.8201], ["O", 0.2516, 0.0943, 0.8569], ["O", 0.8318, 0.2474, 0.7585], ["Zr", 0.4108, 0.0836, 0.6613], ["O", 0.8582, 0.1567, 0.6326], ["O", 0.1608, 0.02, 0.9165], ["Si", 0.8903, 0.6909, 0.6965], ["O", 0.258, 0.2013, 0.8029], ["O", 0.8333, 0.176, 0.9675], ["Zr", 0.129, 0.4034, 0.8806], ["O", 0.0622, 0.736, 0.6923], ["O", 0.2194, 0.5198, 0.7519], ["O", 0.0125, 0.1965, 0.9061], ["O", 0.6343, 0.5259, 0.7872], ["O", 0.3034, 0.6823, 0.8003], ["Si", 0.1859, 0.9032, 0.702], ["Si", 0.1734, 0.6566, 0.64], ["O", 0.0403, 0.458, 0.7958], ["O", 0.5948, 0.647, 0.6743], ["O", 0.5702, 0.255, 0.6799], ["O", 0.9992, 0.9932, 0.63], ["O", 0.3192, 0.1695, 0.9644], ["O", 0.8079, 0.8685, 0.9187], ["O", 0.3905, 0.131, 0.7561], ["Si", 0.7881, 0.749, 0.8552], ["O", 0.0293, 0.5054, 0.9642], ["Si", 0.1749, 0.5063, 0.9518], ["O", 0.1685, 0.8022, 0.6305], ["Si", 0.6452, 0.654, 0.6417], ["O", 0.1411, 0.6987, 0.7553], ["O", 0.4566, 0.376, 0.8445], ["Si", 0.3484, 0.2117, 0.8329], ["O", 0.1688, 0.3604, 0.9654], ["O", 0.3166, 0.6481, 0.9656], ["O", 0.9237, 0.6398, 0.7816], ["O", 0.8842, 0.8228, 0.6811], ["Si", 0.0153, 0.7685, 0.7573], ["Si", 0.7189, 0.7325, 0.9404], ["O", 0.6293, 0.669, 0.7289], ["O", 0.4903, 0.0003, 0.6319], ["Zr", 0.8631, 0.9805, 0.6606], ["Zr", 0.5978, 0.1766, 0.7527], ["O", 0.5166, 0.9963, 0.9668], ["O", 0.8067, 0.9497, 0.7528], ["O", 0.9584, 0.4293, 0.8714], ["O", 0.658, 0.3735, 0.7377], ["O", 0.0761, 0.2087, 0.7458], ["O", 0.8558, 0.3434, 0.6764], ["O", 0.1588, 0.342, 0.6312], ["O", 0.7801, 0.5359, 0.6815], ["O", 0.8085, 0.6774, 0.9615], ["Zr", 0.828, 0.9163, 0.7938], ["Zr", 0.0898, 0.0792, 0.8805], ["O", 0.9184, 0.908, 0.8611], ["O", 0.7929, 0.6586, 0.6295], ["O", 0.629, 0.2816, 0.9617], ["O", 0.9819, 0.0247, 0.9642], ["O", 0.7867, 0.4492, 0.8214], ["Si", 0.5955, 0.7427, 0.702], ["O", 0.1372, 0.9166, 0.7346], ["O", 0.025, 0.9079, 0.778], ["O", 0.1283, 0.254, 0.8563]]}, "definitions": "The barrier for holes is the channel's valence edge less the insulator's, and that for electrons is the insulator's conduction edge less the channel's. By our own rule, the glass's valence edge passes over one filled level for every 20 anions, which in oxides usually puts it 0.2 to 0.7 eV under the highest, and with nitrogen can put it further. Its conduction edge passes over up to as many empty levels that are spread over fewer than ten atoms.", "run_times": ["r²SCAN and HSE06 on the channel's crystal (8 atoms): 8 s on 16 vCPUs (Intel Xeon).", "melt, quench and vibrations of the glass with PET-MAD, 6 runs (108 atoms): 3,154 to 3,234 s each on 4 vCPUs (AMD EPYC).", "r²SCAN relaxation of the glass in the DFT code, 6 runs (108 atoms): 109 to 678 s each on 16 vCPUs (AMD EPYC, Intel Xeon).", "levels of the glass in the DFT code, once with HSE06 and twice with dielectric-dependent PBE0, 6 runs (108 atoms): 219 to 726 s each on 16 vCPUs (AMD EPYC, Intel Xeon).", "melt and quench of the insulator on the channel with PET-MAD, 10 runs (282 atoms): 818 to 1,541 s each on 16 vCPUs (AMD EPYC, Intel Xeon).", "r²SCAN relaxation of the stack in the DFT code, 10 runs (378 atoms): 175 to 393 s each on 16 vCPUs (AMD EPYC, Intel Xeon)."]}